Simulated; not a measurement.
{"material": "I4/mcm W₅Si₃(110) on R-3m PtCoO₂(0001)", "family": "joints between two conductors", "design": {"substrate": "PtCoO2", "film": "W5Si3", "fit": 1}, "method": "One abrupt interface between two stoichiometric slabs in vacuum, at 0 K, with the film strained to the substrate. Indices are on the axes of each space group's standard setting. Each crystal was relaxed beforehand in r²SCAN+rVV10 in VASP. The learned potential PET-MAD ranked its faces and endings, and with D3 chose the arrangement, and but for magnetic metals and some other magnets set the film's thinning and inner displacements and each slab's far face, which DFT holds as they are. r²SCAN+rVV10 in our DFT code (PAW, 480 eV, dipole correction) relaxed up to 6 Å on each side of the interface, and the same atoms of each slab alone, for up to three pairs of endings. The values are those of the pair with the highest work of separation less the cost of its two cuts, which is the potential's less what the bare slabs gain in DFT.", "check_against_measurements": {"summary": "The works were compared with published values for 30 pairs. The 6 pairs of solid elements, whose values rest on estimated surface energies, were 0.27 J/m² off (root mean square), but the 24 of a metal on a carbide, nitride or boride, mostly measured as liquid drops and then raised by 28% (the median by which the solid metals' calculated surface energies exceed their liquids' measured surface tensions), were 1.3 J/m² too high on average, and their differences hardly beat predicting none (1.15 against 1.26 J/m²). The work functions of 41 faces, nearly all of elements, were 0.31 eV off, and 0.11 eV too low on average. Works between other compounds, and the distance, are unchecked. About a fifth of the library was added after this comparison: most of its magnets, ordered alloys and semimetals, every crystal of over 24 atoms, and those with Pr, Nd or a noble gas.", "properties": {"work of separation": {"bar": "missed, with an error in a change of 1.18 J/m², against a bar of 0.45 and 1.44 for predicting no change", "least_change_taken_as_resolved": "1.45 J/m²"}, "contact potential": {"bar": "missed, with an error in a change of 0.41 eV, against a bar of 0.30 and 0.82 for predicting no change", "least_change_taken_as_resolved": "0.45 eV"}}}, "warnings": ["Nothing tests how far the two crystals would react in time, or whether this interface could be grown. Other faces, endings or oxygen contents can give very different values."], "substrate": {"formula": "PtCoO2", "space_group": "R-3m", "lattice_lengths_A": [2.815, 2.815, 17.819], "face": "(0001)", "cells_in_the_ending": 1, "outer_planes_before_relaxing": "Pt, O at 2.0 Å, Co at 3.0 Å", "on_the_relaxed_bare_face": "each element's outermost atom lies at a depth of 0.0 Å for Pt, 2.0 Å for O and 3.0 Å for Co", "bare_work_function_eV": 5.24}, "film": {"formula": "W5Si3", "space_group": "I4/mcm", "lattice_lengths_A": [9.595, 9.595, 4.925], "face": "(110)", "cells_in_the_ending": 1, "outer_planes_before_relaxing": "W₂Si, W₂ at 1.0 Å, W₂Si₂ at 2.4 Å", "on_the_relaxed_bare_face": "each element's outermost atom lies at a depth of 0.0 Å for Si and 0.3 Å for W", "note": "The lattice lengths are the unstrained crystal's, and the bare levels the strained film's.", "bare_work_function_eV": 4.64}, "fit": "1 cell of W₅Si₃(110) on 5 of PtCoO₂(0001), with [001] along [10-10], in 34.3 Å² and 72 atoms; the film is strained by +3.7% and −1.0% in the plane and −1.0% along its normal", "values": {"work_of_separation_J_per_m2": 6.66, "shortest_distance_across_A": 2.44, "contact_potential_eV": -0.6}, "standard_errors": {}, "definitions": {"work_of_separation_J_per_m2": "The energy to part the interface into two relaxed slabs, with the film still strained.", "shortest_distance_across_A": "The shortest distance between an atom of the substrate and one of the film.", "contact_potential_eV": "The film's work function less the substrate's, on the bare faces that join."}, "search": ["the learned potential PET-MAD, with D3's dispersion, relaxed 48 placings of 6 pairs of endings, and has a work of separation of 6.44 J/m² for this one", "PtCoO₂ ends, before relaxing and in one cell of its face, in Pt, O at 2.0 Å, Co at 3.0 Å", "W₅Si₃ ends, before relaxing and in one cell of its face, in W₂Si, W₂ at 1.0 Å, W₂Si₂ at 2.4 Å"], "other_endings": ["in the same DFT with W₅Si₃ ending in Si, W₂Si at 1.0 Å, W₂ at 2.0 Å (the cut goes through a plane of Si₂, and leaves it partly filled, with Si), which ranks 0.70 J/m² behind: contact potential −0.30 eV and work of separation 6.11 J/m², with a bare work function of 4.94 eV for W₅Si₃ and Si–Pt nearest across (its joined cell's furthest atom, of Pt, moved 0.75 Å; less sure, for the start of a reaction or of mixing)", "in the same DFT with W₅Si₃ ending in Si₂, W₂Si at 1.0 Å, W₂ at 2.0 Å, which ranks 0.81 J/m² behind: contact potential −0.40 eV and work of separation 5.89 J/m², with a bare work function of 4.84 eV for W₅Si₃ and Si–Pt nearest across (its joined cell's furthest atom, of Pt, moved 0.86 Å; less sure, for the start of a reaction or of mixing)"], "bonding": "shortest distance across 2.44 Å (Si–Pt, the film's atom first); contacts within 1.17 times their covalent radii and 0.7 Å of both atoms' shortest: Si–Pt 8.7 per nm² at 2.44–2.52 Å, W–Pt 35.0 per nm² at 2.59–3.04 Å", "structure": {"cell_A": [[0.0, 4.876, 0.0], [-7.038, -2.438, 0.0], [0.0, 0.0, 38.4]], "symbols": "O Co O Pt O Co O Pt O Co O Pt O Co O Pt O Co O Pt O Co O Pt O Co O Pt O Co O Pt O Co O Pt O Co O Pt Si Si W W Si W W W W Si Si W W Si W W Si Si W W Si W W W W Si Si W W Si W W", "substrate_atoms": 40, "positions_from_the_learned_potential_A": [[-4.22, 0.81, 7.16], [-5.63, 1.62, 8.03], [-7.04, 2.44, 9.02], [-0.0, 4.88, 10.99], [-7.04, 2.44, 13.0], [-4.23, 0.82, 13.95], [-5.64, 1.63, 14.95], [-5.7, 1.73, 17.13], [-1.41, 0.81, 7.16], [-2.81, 1.62, 8.03], [-4.22, 2.44, 9.02], [-4.22, 2.44, 10.99], [-4.23, 2.44, 12.99], [-1.4, 0.82, 13.95], [-2.82, 1.63, 14.86], [-2.82, 1.56, 16.92], [-2.81, 3.25, 7.16], [-4.22, -0.81, 8.03], [-5.63, -0.0, 9.02], [-5.63, -0.0, 10.99], [-5.64, -0.0, 13.0], [-2.82, 3.26, 13.93], [-4.22, -0.82, 14.9], [-4.26, -0.86, 17.02], [-5.63, -1.63, 7.16], [-7.04, -0.81, 8.03], [-1.41, 2.44, 9.02], [-1.41, 2.44, 10.99], [-1.4, 2.44, 12.99], [-5.64, -1.63, 13.97], [-7.03, -0.81, 14.95], [-6.98, -0.71, 17.13], [-7.04, 0.81, 7.16], [-1.41, 4.06, 8.03], [-2.81, -0.0, 9.02], [-2.82, -0.0, 10.99], [-2.82, 0.01, 12.99], [-7.04, 0.81, 13.97], [-1.41, 4.06, 14.9], [-1.38, 4.02, 17.02], [-6.33, 2.02, 31.24], [-6.33, -0.42, 31.24], [-4.2, 3.23, 30.16], [-1.42, 3.23, 30.16], [-2.81, 0.8, 30.17], [-0.42, 0.79, 29.23], [-5.21, 0.8, 29.22], [-2.82, -0.42, 27.8], [-2.82, 2.02, 27.8], [-5.2, -1.65, 27.85], [-0.43, 3.23, 27.85], [-5.28, 0.8, 26.5], [-0.34, 0.8, 26.5], [-2.81, 0.8, 25.57], [-1.39, 3.24, 25.48], [-4.24, 3.23, 25.48], [-6.33, -0.42, 24.48], [-6.33, 2.02, 24.48], [-4.23, 0.8, 23.51], [-1.4, 0.8, 23.51], [-2.81, 3.24, 23.44], [-0.37, 3.23, 22.46], [-5.25, -1.64, 22.46], [-2.81, 2.02, 21.18], [-2.82, -0.43, 21.17], [-5.25, 0.8, 21.19], [-0.37, 0.8, 21.19], [-5.35, -1.64, 19.59], [-0.27, 3.24, 19.58], [-2.81, 3.21, 18.8], [-1.43, 0.81, 19.02], [-4.19, 0.81, 19.02]], "relaxed_positions_A": [[-4.22, 0.81, 7.16], [-5.63, 1.62, 8.03], [-7.04, 2.44, 9.02], [-0.0, 4.88, 10.99], [-7.04, 2.43, 13.0], [-4.23, 0.81, 13.96], [-5.64, 1.62, 14.96], [-5.7, 1.7, 17.13], [-1.41, 0.81, 7.16], [-2.81, 1.62, 8.03], [-4.22, 2.44, 9.02], [-4.22, 2.44, 10.99], [-4.23, 2.44, 12.99], [-1.4, 0.81, 13.96], [-2.82, 1.63, 14.88], [-2.81, 1.57, 16.94], [-2.81, 3.25, 7.16], [-4.22, -0.81, 8.03], [-5.63, -0.0, 9.02], [-5.63, -0.0, 10.99], [-5.63, -0.01, 13.0], [-2.81, 3.25, 13.94], [-4.22, -0.82, 14.92], [-4.23, -0.86, 17.03], [-5.63, -1.63, 7.16], [-7.04, -0.81, 8.03], [-1.41, 2.44, 9.02], [-1.41, 2.44, 10.99], [-1.4, 2.44, 12.99], [-5.64, -1.63, 13.97], [-7.03, -0.81, 14.96], [-6.96, -0.74, 17.14], [-7.04, 0.81, 7.16], [-1.41, 4.06, 8.03], [-2.81, -0.0, 9.02], [-2.82, -0.0, 10.99], [-2.82, 0.01, 12.99], [-7.03, 0.81, 13.97], [-1.41, 4.05, 14.92], [-1.39, 4.01, 17.04], [-6.34, 2.03, 31.28], [-6.33, -0.41, 31.29], [-4.2, 3.25, 30.2], [-1.43, 3.25, 30.2], [-2.82, 0.82, 30.21], [-0.43, 0.81, 29.27], [-5.22, 0.81, 29.27], [-2.82, -0.41, 27.84], [-2.82, 2.03, 27.84], [-5.21, -1.63, 27.89], [-0.44, 3.25, 27.89], [-5.29, 0.81, 26.55], [-0.35, 0.81, 26.55], [-2.82, 0.81, 25.62], [-1.4, 3.25, 25.52], [-4.24, 3.25, 25.52], [-6.34, -0.41, 24.52], [-6.34, 2.03, 24.53], [-4.25, 0.81, 23.54], [-1.4, 0.81, 23.54], [-2.82, 3.27, 23.49], [-0.36, 3.26, 22.47], [-5.27, -1.63, 22.47], [-2.84, 2.03, 21.25], [-2.8, -0.42, 21.23], [-5.24, 0.81, 21.22], [-0.39, 0.84, 21.22], [-5.4, -1.6, 19.56], [-0.24, 3.26, 19.58], [-2.82, 3.21, 18.85], [-1.46, 0.82, 19.04], [-4.18, 0.82, 19.04]], "largest_force_eV_per_A": 0.068}, "run_times": ["structure search with the learned potential PET-MAD and D3 (72 atoms): 206 s on 16 vCPUs (Intel Xeon).", "r²SCAN+rVV10 relaxation of a slab in our DFT code, 7 runs (32 to 72 atoms): 70 to 228 s each on 16 vCPUs (AMD EPYC, Intel Xeon).", "r²SCAN+rVV10 single point of a slab in our DFT code, 7 runs (32 to 72 atoms): 31 to 220 s each on 16 vCPUs (AMD EPYC, Intel Xeon)."]}